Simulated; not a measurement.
{"formula": "CsP", "space_group": "P2_12_12_1", "property": "Bader charges", "method": {"name": "r²SCAN+rVV10, with Bader's analysis of the density", "program": "our DFT code", "known_error": "In our tests on over 100 crystals, our DFT code's and VASP's mean charges of an element differed by 0.01 e in the median, and by about 0.3 e at most, in perchlorates, where our DFT code's match a calculation with all the electrons."}, "notes": ["A Bader charge is not an oxidation state: in a salt it's usually smaller, and in an alloy it also counts how the atoms share the space.", "Our own script averages the atoms' charges, and gives any maximum of the density on a bond between two like atoms of a non-metal or metalloid to those atoms."], "caution": "The crystal's structure or ground state is in some doubt; see the notes after the results.", "values": {"mean_charges_e": {"Cs": 0.71, "P": -0.71}, "mean_basin_volumes_Å3": {"Cs": 37.7, "P": 30.4}}, "structure": {"cell": {"a": 6.192, "b": 7.006, "c": 12.554}, "sites": [["Cs", "4a", 0.1132, 0.1295, 0.0878], ["Cs", "4a", 0.1568, 0.3493, 0.7198], ["P", "4a", 0.1091, 0.5979, 0.9743], ["P", "4a", 0.1545, 0.1882, 0.4104]], "relaxed_in": "r²SCAN+rVV10", "starting_structure": "a calculated one from the Alexandria database"}, "ground_state": {"method": "r²SCAN+rVV10", "program": "our DFT code", "energy_above_hull_meV_per_atom": 15, "magnetic_order": "none"}, "notes_on_the_results": {"notes": ["The remaining notes are on the crystal's structure and ground state.", "At its size, the gap in r²SCAN+rVV10 is typically 20 to 40% too narrow, by our tests, and can be under half the real one."]}, "run_times": {"this_property": ["Our DFT code, r²SCAN+rVV10 single point with Bader charges (16 atoms, 72 k-points): 22 s on 16 vCPUs (Intel Xeon)."]}}